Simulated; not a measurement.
{"property": "adsorption energy", "adsorbate": "H2O", "adsorbate_name": "water", "adsorbate_formula": "H2O", "surface": "bare CoSi₂(111), ending in a Si–Co–Si trilayer", "series": ["Adsorption of the hydrides of C, N, O and F on bare CoSi₂(111), ending in a Si–Co–Si trilayer, changing the element", "Adsorption of the hydrides of group 16 on bare CoSi₂(111), ending in a Si–Co–Si trilayer, changing the element", "Adsorption of water and the alcohols, ROH, on bare CoSi₂(111), ending in a Si–Co–Si trilayer, changing the group R", "Adsorption of OHx on bare CoSi₂(111), ending in a Si–Co–Si trilayer, changing the number of H", "Adsorption of oxidants on bare CoSi₂(111), ending in a Si–Co–Si trilayer, changing the oxidant", "Adsorption of H2O on bare silicides and aluminides, changing the compound"], "definition": "The energy of the slab with one adsorbate, less those of the relaxed clean slab and the free adsorbate, so that a negative one means binding. It has no zero-point, thermal or spin–orbit term.", "method": "Plane-wave PAW DFT, with a dipole correction and Gaussian smearing of 0.2 eV, extrapolated to none. r²SCAN+rVV10 relaxed the slabs at a cutoff of 570 eV with a shifted 3×3 mesh. rev-vdW-DF2, vdW-DF2 and RPBE each relaxed the lowest structure and its references again, with no search of its own (so a looser form may be lower in it) and with the slab scaled to its own lattice, at 510 eV (570 for vdW-DF2). The free adsorbate is in a box, at Γ with 0.01 eV of smearing. The DFT code's cutoffs are the middle of a smooth edge, and its single points have its search for lower electronic states. The slab's runs have no spin.", "slab": "The slab was cut from the bulk crystal, with 3 Si–Co–Si trilayers. The lowest is held at the bulk's places. Its cell has 54 Si and 27 Co, and one adsorbate on one side, which is 0.91 per nm².", "search": "The learned potential PET-MAD with D3 and another learned potential proposed poses from 208 starts and 24 further moves. DFT took a few steps in 10 trials, and went on to relax 3. The search was for the whole molecule, and didn't look for its reactions, whose products may lie much lower. Starts were put in contact, so a barrier may lie between the gas and a structure here.", "known_errors": "This sort of face wasn't checked against measurements. On others r²SCAN+rVV10 mostly bound small adsorbates too strongly, with mean errors of 23% for atoms, radicals and CO on bare metals, 31% for other molecules there and 41% on bare conducting compounds. Against the RPA on its own structures, on Cu, Ru, Mo and TiN, r²SCAN+rVV10 bound molecules more strongly by 0.42 eV on average (44%, in 38 cases), and atoms and radicals by 0.45 eV (12%, in 17). rev-vdW-DF2 did so by 21% and 13%. In 70 random cases, two searches that were at least as thorough as this one differed by over 0.05 eV in five (by up to 1.2 eV, or about 50%), and in a sixth only one of them found a minimum with the molecule whole. So a lower structure is missed in a few per cent or more. In 25 cases, 1.3 to 2 times the area moved the energy by 0.02 eV on average (1%), and 0.19 at most. On ten metallic faces two more held layers moved CO's and O's energies by 0.06 eV on average (2%), and by 0.13 at most.", "adsorption_energy_eV": {"r²SCAN+rVV10": -0.53, "rev-vdW-DF2": -0.36, "vdW-DF2": -0.16, "RPBE": -0.06}, "agreement": "The 4 functionals agree on the sign. They span 0.47 eV, or 89% of r²SCAN+rVV10's value.", "in_r²SCAN+rVV10": {"geometry": {"about": "A bond here is a distance within 0.4 Å of the sum of two covalent radii, or 0.3 Å with H.", "binding": "Its O is bonded to 1 Si of the surface.", "bonds_to_the_surface": {"adsorbate O (which had bonds to 2 H) to surface Si": {"ang": [1.99], "bond_index_ICOBI": [0.36]}}, "height_of_its_lowest_O_over_the_outermost_Si_ang": 1.87, "its_most_changed_bonds_free_and_adsorbed_ang": {"O–H": [[0.96, 0.976], [0.96, 0.976]]}, "angles_free_and_adsorbed_deg": {"at its bonded O": [[104.4], [106.9]]}, "largest_move_in_the_slab_but_for_H_ang": {"Si": 0.11}, "shortest_distance_to_its_periodic_images_ang": 9.69}, "parts_of_the_energy_eV": {"straining_the_slab": 0.04, "straining_the_adsorbate": 0.02, "joining_the_two_in_those_shapes": -0.59}, "rVV10's_term_within_the_whole_eV": -0.13, "bader_charges_e": {"net_on_the_adsorbate's_atoms": -0.03, "at_its_closest_bonds_before_and_after": {"adsorbate O (which had bonds to 2 H)": [-1.14, -1.28], "surface Si": [0.41, 0.78]}}, "dipole_of_the_free_adsorbate_debye": 1.84, "work_function_clean_and_covered_eV": [5.33, 4.68], "vibrations": {"about": "Harmonic and unscaled. The slab is fixed but for atoms bonded to the adsorbate (unless 6.5 or more times as heavy as their partner), so some modes are partly the slab's. The zero-point change is with all of it fixed. The adsorbed list has only modes with over 12% of their kinetic energy on the adsorbate. Modes against the surface are rough, and those under 100 cm⁻¹ aren't listed.", "free_per_cm": [3914, 3808, 1639], "adsorbed_per_cm": [3640, 3553, 1579, 684, 632, 358, 176, 171], "change_of_zero_point_energy_on_adsorption_eV": 0.08}, "structure": {"about": "In Å, from the slab's nearest atom, with z along the outward normal.", "cell_ang": [[11.259, 0.0, 0.0], [-5.629, 9.75, 0.0], [0.0, 0.0, 25.0]], "adsorbate": ["O -0.28 -0.17 1.96", "H -1.17 0.21 2.11", "H -0.36 -1.13 2.10"], "nearest_atoms_of_the_slab": ["Si 0.00 0.00 0.00", "Co 0.01 -2.18 -0.63", "Co -1.88 1.09 -0.63", "Si -3.74 0.02 0.09", "Si -1.86 -3.25 0.09", "Co 1.88 1.08 -0.62", "Si 1.87 -3.25 0.09", "Si -1.88 3.24 0.09", "Si -1.88 -1.09 -1.34", "Si 1.91 -1.10 -1.34"]}}, "as_the_other_functionals_relaxed_it": {"rev-vdW-DF2": {"lattice_longer_by_percent": 0.8, "bond_from_its_O_to_Si_ang": 2.08}, "vdW-DF2": {"lattice_longer_by_percent": 3.1, "binding": "No atom of it is within bonding distance of the surface, and it has no ordinary hydrogen bond.", "distance_from_its_O_to_Si_ang": 3.03}, "RPBE": {"lattice_longer_by_percent": 1.6, "binding": "Its O is near enough to the surface's Si for a long or partial bond.", "distance_from_its_O_to_Si_ang": 2.27}}, "orbital_levels_from_the_vacuum_eV": {"about": "An empty level within 1.2 eV of the vacuum is left out.", "r²SCAN+rVV10": {"free_adsorbate": {"highest_filled": -7.59}}}, "runs_below": "They are those on the slab with its adsorbate, and any that ran out of memory. The references' had like inputs, and are left out with their warnings. The first steps were stopped after six on purpose, which the DFT code can call a failure.", "run_times": ["relaxations with a learned potential, and not DFT (84 atoms): 28 s on one shared H100.", "search for poses with the learned potential PET-MAD-S 1.6.0 and D3 (84 atoms): 766 s on 16 vCPUs (AMD EPYC).", "r²SCAN+rVV10 first steps from several poses in the DFT code, 3 runs (84 atoms): 579 to 1,252 s each on 8 vCPUs (AMD EPYC).", "r²SCAN+rVV10 relaxation, 2 runs (84 atoms): 355 to 385 s each on 8 vCPUs (AMD EPYC).", "r²SCAN+rVV10 forces at displaced structures, for vibrations, in the DFT code (84 atoms): 2,070 s on 8 vCPUs (AMD EPYC).", "r²SCAN+rVV10 single point (84 atoms): 501 s on 8 vCPUs (AMD EPYC).", "rev-vdW-DF2 relaxation (84 atoms): 277 s on 8 vCPUs (AMD EPYC).", "rev-vdW-DF2 single point (84 atoms): 82 s on 8 vCPUs (AMD EPYC).", "vdW-DF2 relaxation (84 atoms): 474 s on 8 vCPUs (AMD EPYC).", "vdW-DF2 single point (84 atoms): 124 s on 8 vCPUs (AMD EPYC).", "RPBE relaxation (84 atoms): 491 s on 8 vCPUs (AMD EPYC).", "RPBE single point (84 atoms): 76 s on 8 vCPUs (AMD EPYC)."]}